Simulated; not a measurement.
{"formula": "MoP4", "space_group": "C2/c", "property": "orbital make-up of the electronic states", "method": {"name": "r²SCAN, with Löwdin's projections of the states", "program": "our DFT code", "known_error": "In our tests on 61 crystals, our DFT code and VASP agreed within 0.05 eV on a centre and 1 point on a share nine times in ten, but another choice of orbitals often changes a share by 10 to 60% of itself, and typically moves a centre by 0.1 eV, or by 0.3 for an early metal's d and 0.7 for a metal's p."}, "notes": ["Our DFT code projects the states on free atoms' orbitals, made orthogonal by Löwdin's method, and our own script averages over energy, so counts and shares are approximate.", "A shell's centre is the mean energy of the middle 80% of its filled states, over all its element's atoms, and its marks are the means around their 10% and 90% points. Its count includes its share of the bonds, so a formally empty shell has one too.", "Energies are from the Fermi level, and states are counted down to −17 eV. A shell may have gaps between its marks, so its centre is a mean and needn't be a level. Weight in a distant band can pull a mark far out, and the centre too.", "Densities of states are of both spins, and are converged to about 5%, except beside narrow peaks and in dips. Those at the Fermi level are averaged over about 0.1 eV, so beside a steep edge they take in its tail.", "The rest of the states lies in shells that aren't named, such as most elements' outer s, or in no orbital, as between the atoms. Most metals' empty p shells aren't projected on, so their neighbours' counts and shares take in part of that weight.", "The remaining notes are on the crystal's structure and ground state.", "The measured crystal that matches it was made under high pressure, and may be only metastable at normal pressure."], "structure": {"cell": {"a": 5.324, "b": 11.167, "c": 5.861, "beta": 110.79}, "sites": [["Mo", "4e", 0, 0.0595, 0.25], ["P", "8f", 0.222, 0.2769, 0.811], ["P", "8f", 0.2207, 0.4064, 0.3164]], "relaxed_in": "r²SCAN", "starting_structure": "a measured one from the Crystallography Open Database"}, "values": {"filled_shells": {"Mo 4d": {"electrons_per_atom": 5.6, "centre_eV": -3.01, "lower_mark_eV": -7.3, "upper_mark_eV": -1.0}, "P 3p": {"electrons_per_atom": 3.3, "centre_eV": -5.38, "lower_mark_eV": -10.9, "upper_mark_eV": -2.4}}, "states_at_the_fermi_level_per_eV_per_atom": 0.058, "mean_states_per_eV_per_atom_in_ranges_from_the_fermi_level": {"−1.5 to 0 eV": 0.25, "−0.3 to 0 eV": 0.047, "0 to 0.3 eV": 0.097, "0 to 1.5 eV": 0.41}, "shares_at_the_fermi_level_percent": {"Mo 4d": 56, "P 3p": 32, "the rest": 12}, "states_at_the_fermi_level_per_eV_per_atom_of_its_element": {"Mo 4d": 0.16, "P 3p": 0.023}}, "ground_state": {"method": "r²SCAN", "program": "our DFT code", "energy_above_hull_meV_per_atom": 0, "magnetic_order": "none"}, "notes_on_the_results": {"notes": ["Within 1.5 eV of the Fermi level the density of states, per eV and atom and averaged over about 0.1 eV, is highest (0.81) at +1.30 eV. Within 1.5 eV of the Fermi level it is lowest (0.045) at −0.10 eV."]}, "run_times": {"this_property": ["Our DFT code, r²SCAN single point with density of states (10 atoms, 448 k-points, 2,700-point k-mesh for the density of states): 25 s on 16 vCPUs (AMD EPYC)."]}}